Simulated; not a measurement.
{"formula": "Ba(PF6)2", "space_group": "P-4m2", "property": "quasiparticle band gap", "method": {"name": "G₀W₀ from r²SCAN, without phonons or spin–orbit coupling, but for the values that name the coupling", "program": "dft", "known_error": "In our tests on 11 crystals to which it gave over 7 eV, G₀W₀ from r²SCAN missed the measured band gap by 0.45 eV on average and by up to 0.9, and was too wide in all five oxides and too narrow in three of four fluorides."}, "notes": ["For the gap with spin–orbit coupling, each band edge is moved as the coupling moves it in r²SCAN.", "Excitons absorb light below this gap: in our calculations on halides by 0.1 eV in a network with a narrow gap, as in PbI₂, and by 0.5 to 2.3 eV where the gap is wide or the complexes are separate, as in NaCl, LiF and Cs₂TiBr₆.", "The DFT code gives the quasiparticle levels, and our own scripts extrapolate them in plane waves and k-points and interpolate them onto a denser mesh of k-points."], "caution": "Some of these results are doubtful; see the notes after them.", "values": {"band_gap_eV": 13.35, "gap_type": "indirect, but nearly direct", "valence_top_at": "M", "conduction_bottom_at": "Γ", "least_direct_gap_eV": 13.36, "least_direct_gap_at": "Γ", "numerical_error_eV": 0.15, "quasiparticle_weight_at_valence_top": 0.84, "quasiparticle_weight_at_conduction_bottom": 0.9, "gap_between_the_same_states_in_r²SCAN_eV": 8.66, "gap_between_the_same_states_with_bare_exchange_eV": 20.6, "band_gap_with_spin_orbit_eV": 13.35, "gap_type_with_spin_orbit": "direct, or nearly so", "valence_top_with_spin_orbit_at": "Γ", "least_direct_gap_with_spin_orbit_eV": 13.35}, "structure": {"cell": {"a": 5.858, "c": 6.434}, "sites": [["Ba", "1a", 0, 0, 0], ["P", "2g", 0, 0.5, 0.2886], ["F", "2g", 0, 0.5, 0.0287], ["F", "2g", 0, 0.5, 0.5317], ["F", "8l", 0.1943, 0.3035, 0.278]], "relaxed_in": "r²SCAN+rVV10", "starting_structure": "a calculated one, made by putting other elements into a structure from the Materials Project or the Crystallography Open Database and relaxing it with the learned potential PET-OMat"}, "ground_state": {"method": "r²SCAN+rVV10", "program": "dft", "energy_above_hull_meV_per_atom": 17, "band_gap_eV": 8.55, "magnetic_order": "none"}, "notes_on_the_results": {"notes": ["G₀W₀ starts from r²SCAN without rVV10, whose gap on this structure is 8.66 eV.", "Other k-points, in another valley or along a flat band, lie so near an edge in energy that whether the gap is direct is too close to tell. Taken at face value, the valence band is 0.01 eV lower at Γ than at M.", "In r²SCAN+rVV10 the valence-band top is at Γ, where G₀W₀'s band is too near its own top to tell which is higher.", "On 32 k-points, with the screening and the empty bands cut off at 100 eV, G₀W₀'s gap is an unconverged 12.63 eV. Extrapolating the mesh, from 16 and 32 points, changes that by 0.00 eV. Extrapolating the basis, by runs with harder PAW files and cutoffs of up to 260 eV on a coarser mesh, and by a remainder that is fitted to higher cutoffs in small cells, changes it by +0.72 eV. The numerical error is about ±0.15 eV, mostly from the basis.", "Leaving out phonons usually makes so wide a gap wider than the real one, but G₀W₀ itself can fall short here, and the two errors then partly cancel: against measured gaps with the phonons' narrowing removed, G₀W₀ from r²SCAN was 0.3 eV too narrow in MgO and 0.9 in LiF.", "Spin–orbit coupling changes r²SCAN's gap by under 0.02 eV.", "The remaining notes are on the crystal's structure and ground state.", "The crystal's relaxation moved far from the starting structure.", "The crystal lies 17 meV per atom above another structure of this formula, one built by analogy with a form of BaSb₂F₁₂, in space group P1."]}, "run_times": {"this_property": ["G₀W₀@r²SCAN quasiparticle energies with their ground state, 6 runs (15 atoms): from 6 s (2 k-points, 553 bands, 100 eV screening cutoff) to 73 s (32 k-points, 553 bands, 100 eV screening cutoff) on 4 vCPUs (AMD EPYC), summing to 3.1 min.", "r²SCAN+rVV10 single point with band energies (15 atoms, 48 k-points, bands at 5 k-points): 10 s on 4 vCPUs (AMD EPYC).", "r²SCAN single point, 2 runs (15 atoms): 9 s (48 k-points) and 15 s (192 k-points) on 4 vCPUs (AMD EPYC).", "r²SCAN single point with band energies, 2 runs (15 atoms, 48 k-points): 13 s (bands at 19 k-points) and 22 s (bands at 54 k-points) on 4 vCPUs (AMD EPYC).", "r²SCAN+SOC single point with band energies (15 atoms, 48 k-points, with a search for the band edges over many further k-points): 18 s on 16 vCPUs (Intel Xeon).", "Together these used 22 vCPU-minutes."]}}